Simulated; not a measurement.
{"formula": "Rb2RhBr2Cl4", "space_group": "I4/mmm", "property": "band gap", "method": {"name": "HSE06, without phonons or spin–orbit coupling", "program": "The DFT code, with its own PAW data", "known_error": "In our one test on a magnet of a 4d or 5d metal HSE06's gap was about 2 eV wider than the measured one, and in 44 magnetic insulators of 3d metals it missed by 0.7 eV on average."}, "notes": ["An atomic sphere holds only a third to three quarters of a 4d or 5d ion's spin.", "The remaining notes are on the crystal's structure and ground state.", "Without a U, r²SCAN+rVV10 can turn an insulating oxide or halide with moments into a metal.", "r²SCAN+rVV10 can give a metal moments that are too large, or that the real one lacks, and can choose the wrong order."], "caution": "The crystal's structure or ground state is in some doubt; see the notes after the results.", "structure": {"cell": {"a": 7.213, "c": 9.387}, "sites": [["Rb", "4d", 0, 0.5, 0.25], ["Rh", "2a", 0, 0, 0], ["Br", "4e", 0, 0, 0.2613], ["Cl", "8h", 0.2293, 0.2293, 0]], "relaxed_in": "r²SCAN+rVV10", "starting_structure": "a calculated one from the Alexandria database"}, "values": {"band_gap_eV": 0.74, "gap_type": null, "least_direct_gap_eV": null, "sizes_of_the_largest_moments_within_atomic_spheres_μB": {"Rh": 0.69}}, "ground_state": {"method": "r²SCAN+rVV10", "program": "dft", "energy_above_hull_meV_per_atom": 23, "band_gap_eV": 0.0, "magnetic_order": "ferromagnetic"}, "notes_on_the_results": {"notes": ["By itself the majority spin has a gap of 2.25 eV, and the minority spin one of 0.74.", "The band edges were sought over the whole zone, but the least direct gap wasn't.", "HSE06's state is the lowest that the DFT code found in a search among other orbitals, spin states and valences, in the ground state's cell and magnetic order.", "It lies 27 meV per atom below the state that HSE06 reaches without a search, which has no gap.", "Its electrons have less symmetry than the structure, which wasn't relaxed in that state.", "A distortion would probably widen the gap.", "The search can miss a lower state, and doesn't try orders of the charges or orbitals that need a larger cell.", "The gap is from a k-mesh of 75 points, and changes by under 1% on one of 196.", "The structure was relaxed as a metal's, since r²SCAN+rVV10 leaves it no gap.", "The remaining notes are on the crystal's structure and ground state.", "The Rh ions lie on a symmetry axis and, by a rough count from the net moment, may have their d level partly filled. Uniform strains that split it led to no clearly lower state, but no run started from a Jahn–Teller distortion that alternates from ion to ion. So r²SCAN+rVV10 could have missed a gap that needs such a distortion, or an order of the orbitals or charges.", "The ground state leaves out spin–orbit coupling, which is strong on Rh, and can change or remove the moments, and with them the order and any gap."]}, "run_times": {"this_property": ["HSE06 single point (9 atoms, 75 k-points, spin-polarised): 28 s on 16 vCPUs (Intel Xeon).", "HSE06 search for a lower state of the electrons (9 atoms, 75 k-points, spin-polarised): 9.7 min on 16 vCPUs (Intel Xeon).", "HSE06 single point with a search for the band edges (9 atoms, 75 k-points, spin-polarised): 31 s on 16 vCPUs (Intel Xeon).", "HSE06 single point with a search for the band edges, on a denser k-mesh (9 atoms, 196 k-points, spin-polarised): 77 s on 16 vCPUs (Intel Xeon).", "Together these used 3.2 vCPU-hours."]}}